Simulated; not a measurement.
{"material": "Au(001) on RuO₂(110) (rutile structure)", "family": "metal films on metallic oxides", "design": {"metal": "Au(001)", "substrate": "RuO2(110)"}, "interface": "Au(001) on RuO₂(110) (rutile structure)", "metal_structure": "fcc", "model": "A clean film on a clean face, at 0 K. It is strained to a common cell with at least six of its atoms to a layer, and never to a smaller one or a multiple of that, even where the two lattices match, so it usually meets the face at many different sites. The work of adhesion is the work to part them, or twice the metal's surface energy if that is less. The contact angle follows from it by the Young–Dupré equation.", "method": "r²SCAN+rVV10 with PAW at 450 eV, in the DFT code. The learned potential PET-MAD searched for the face's reconstruction and the film's placing, and DFT relaxed the lowest that it found, with the ceramic's lower half held and the film's outer layers rigid. There is no dipole correction. Each material's crystal and surface energy, and an insulator's band edges, were calculated once beforehand, and aren't among this design's timed runs.", "check_against_measurements": {"summary": "No measurement of wetting was found for these crystals, so the values are unchecked. On insulating oxides and halides, the same method's changes were 0.73 J/m² off, against 0.84 for predicting none.", "properties": {}}, "caution": "Some of these results are doubtful; see the notes after them.", "work_of_adhesion_J_per_m2": 1.39, "work_to_part_J_per_m2": 1.39, "work_to_part_before_sides_relax_J_per_m2": 1.7, "work_to_part_by_PET_MAD_J_per_m2": 0.78, "given_back_as_sides_relax_J_per_m2": {"film": 0.1, "ceramic": 0.21}, "contact_angle_degrees": 90, "metal_surface_energy_J_per_m2": 1.39, "ceramic_surface_energy_mean_of_both_faces_J_per_m2": 1.71, "first_layer_above_highest_ceramic_atom_angstrom": 1.6, "first_layer_to_nearest_ceramic_atom": {"Au–O": {"least_angstrom": 2.12, "mean_angstrom": 2.55, "film_atoms": 9, "film_atoms_near_the_least": 6, "near_means_within_angstrom": 0.35}, "Au–Ru": {"least_angstrom": 2.77, "mean_angstrom": 3.17, "film_atoms": 9, "film_atoms_near_the_least": 3, "near_means_within_angstrom": 0.35}}, "in_the_top_angstrom_of_a_cell_of_the_bare_face": "1 O", "area_angstrom2": 78.4, "film_principal_strains": [0.0271, 0.0093], "angle_as_laid_between_film_shortest_in_plane_bond_and_face_shortest_repeat_degrees": 45.5, "k_mesh": [3, 3, 1], "crystals": ["RuO₂ is indexed in P42/mnm, with a = 4.467 Å, c = 3.104 Å, as DFT relaxed it. It started from the Crystallography Open Database's entry 9007541, which PET-MAD relaxed first."], "structure_relaxed_by_PET_MAD": {"cell_angstrom": [[-6.317, 6.208, 0.0], [-6.317, -6.208, 0.0], [0.0, 0.0, 27.557]], "elements": ["O", "O", "O", "O", "Ru", "Ru", "Ru", "Ru", "Ru", "Ru", "Ru", "Ru", "O", "O", "O", "O", "O", "O", "O", "O", "O", "O", "O", "O", "O", "O", "O", "O", "Ru", "Ru", "Ru", "Ru", "Ru", "Ru", "Ru", "Ru", "O", "O", "O", "O", "O", "O", "O", "O", "O", "O", "O", "O", "O", "O", "O", "O", "Ru", "Ru", "Ru", "Ru", "Ru", "Ru", "Ru", "Ru", "O", "O", "O", "O", "O", "O", "O", "O", "O", "O", "O", "O", "Au", "Au", "Au", "Au", "Au", "Au", "Au", "Au", "Au", "Au", "Au", "Au", "Au", "Au", "Au", "Au", "Au", "Au", "Au", "Au", "Au", "Au", "Au", "Au", "Au", "Au", "Au", "Au", "Au", "Au", "Au", "Au", "Au", "Au", "Au", "Au"], "positions_angstrom": [[-3.16, 3.102, 5.5], [-3.16, -0.001, 5.5], [-9.477, -0.001, 5.5], [-9.477, 3.102, 5.5], [-6.318, -3.105, 6.749], [-6.318, 6.206, 6.749], [-6.318, -0.002, 6.749], [-6.318, 3.102, 6.749], [-9.477, -1.553, 6.582], [-3.16, 1.551, 6.582], [-9.477, 1.551, 6.582], [-3.16, -1.553, 6.582], [-5.114, 4.654, 6.62], [-5.114, 1.55, 6.62], [-5.114, -4.657, 6.62], [-5.114, -1.553, 6.62], [-7.522, -1.554, 6.62], [-7.522, -4.658, 6.62], [-7.522, 1.55, 6.62], [-7.522, 4.654, 6.62], [-3.159, 3.103, 7.896], [-3.159, -0.001, 7.896], [-9.477, -0.001, 7.896], [-3.159, -3.104, 7.896], [-6.317, -3.104, 8.608], [-0.0, -0.0, 8.608], [-6.317, -0.0, 8.608], [-6.317, 3.104, 8.608], [-3.159, 3.104, 9.824], [-3.159, -0.0, 9.824], [-9.476, -0.0, 9.824], [-3.159, -3.104, 9.824], [-6.317, -1.552, 9.824], [-6.317, -4.656, 9.824], [-6.317, 1.552, 9.824], [-6.317, 4.656, 9.824], [-8.246, -1.552, 9.824], [-1.929, 1.552, 9.824], [-8.246, 1.552, 9.824], [-1.929, -1.552, 9.824], [-10.705, -1.552, 9.824], [-4.388, 1.552, 9.824], [-10.705, 1.552, 9.824], [-4.388, -1.552, 9.824], [-6.318, -3.104, 11.069], [-0.001, 0.004, 11.065], [-6.318, -0.003, 11.065], [-6.318, 3.104, 11.052], [-3.149, 3.102, 11.761], [-3.158, -0.001, 11.761], [-9.475, -0.0, 11.762], [-3.166, -3.105, 11.761], [-6.322, -3.106, 13.01], [-0.004, 0.0, 12.987], [-6.32, -0.005, 12.986], [-6.321, 3.102, 12.946], [-9.494, -1.552, 12.995], [-3.176, 1.548, 12.996], [-9.466, 1.548, 12.996], [-3.148, -1.551, 12.996], [-5.112, 4.656, 13.0], [-5.112, 1.55, 13.001], [-5.108, -4.656, 13.059], [-5.108, -1.554, 13.057], [-7.536, -1.553, 13.063], [-7.536, -4.658, 13.065], [-7.531, 1.549, 13.006], [-7.531, 4.654, 13.005], [-3.228, 3.104, 14.197], [-3.169, -0.001, 14.253], [-9.488, -0.003, 14.253], [-9.428, 3.103, 14.198], [-10.741, 5.219, 16.004], [-8.274, 7.206, 16.008], [-12.659, 3.108, 15.789], [-8.231, 3.108, 15.971], [-6.343, 5.217, 15.786], [-10.736, 1.0, 16.005], [-12.663, 7.211, 15.791], [-10.769, 9.316, 15.966], [-14.592, 5.216, 16.009], [-12.663, 5.162, 18.013], [-10.533, 7.265, 17.957], [-8.466, 9.316, 17.902], [-10.539, 3.109, 17.9], [-8.475, 5.158, 17.958], [-6.345, 7.263, 18.013], [-8.474, 1.059, 17.96], [-6.342, 3.111, 17.962], [-4.216, 5.159, 17.957], [-10.557, 5.18, 20.007], [-8.451, 7.249, 20.007], [-12.663, 3.11, 20.007], [-8.451, 3.11, 20.007], [-6.346, 5.18, 20.007], [-10.557, 1.041, 20.007], [-12.663, 7.249, 20.007], [-10.557, 9.318, 20.007], [-14.768, 5.18, 20.007], [-12.663, 5.18, 22.058], [-10.557, 7.249, 22.058], [-8.451, 9.318, 22.058], [-10.557, 3.11, 22.058], [-8.451, 5.18, 22.058], [-6.346, 7.249, 22.058], [-8.451, 1.041, 22.058], [-6.346, 3.11, 22.058], [-4.24, 5.18, 22.058]]}, "structure_relaxed_by_DFT": {"cell_angstrom": [[-6.317, 6.208, 0.0], [-6.317, -6.208, 0.0], [0.0, 0.0, 27.557]], "elements": ["O", "O", "O", "O", "Ru", "Ru", "Ru", "Ru", "Ru", "Ru", "Ru", "Ru", "O", "O", "O", "O", "O", "O", "O", "O", "O", "O", "O", "O", "O", "O", "O", "O", "Ru", "Ru", "Ru", "Ru", "Ru", "Ru", "Ru", "Ru", "O", "O", "O", "O", "O", "O", "O", "O", "O", "O", "O", "O", "O", "O", "O", "O", "Ru", "Ru", "Ru", "Ru", "Ru", "Ru", "Ru", "Ru", "O", "O", "O", "O", "O", "O", "O", "O", "O", "O", "O", "O", "Au", "Au", "Au", "Au", "Au", "Au", "Au", "Au", "Au", "Au", "Au", "Au", "Au", "Au", "Au", "Au", "Au", "Au", "Au", "Au", "Au", "Au", "Au", "Au", "Au", "Au", "Au", "Au", "Au", "Au", "Au", "Au", "Au", "Au", "Au", "Au"], "positions_angstrom": [[-3.16, 3.102, 5.5], [-3.16, -0.001, 5.5], [-9.477, -0.001, 5.5], [-9.477, 3.102, 5.5], [-6.318, -3.105, 6.749], [-6.318, 6.206, 6.749], [-6.318, -0.002, 6.749], [-6.318, 3.102, 6.749], [-9.477, -1.553, 6.582], [-3.16, 1.551, 6.582], [-9.477, 1.551, 6.582], [-3.16, -1.553, 6.582], [-5.114, 4.654, 6.62], [-5.114, 1.55, 6.62], [-5.114, -4.657, 6.62], [-5.114, -1.553, 6.62], [-7.522, -1.554, 6.62], [-7.522, -4.658, 6.62], [-7.522, 1.55, 6.62], [-7.522, 4.654, 6.62], [-3.159, 3.103, 7.896], [-3.159, -0.001, 7.896], [-9.477, -0.001, 7.896], [-3.159, -3.104, 7.896], [-6.317, -3.104, 8.608], [-0.0, -0.0, 8.608], [-6.317, -0.0, 8.608], [-6.317, 3.104, 8.608], [-3.159, 3.104, 9.824], [-3.159, 0.0, 9.824], [-9.476, 0.0, 9.824], [-3.159, -3.104, 9.824], [-6.317, -1.552, 9.824], [-6.317, -4.656, 9.824], [-6.317, 1.552, 9.824], [-6.317, 4.656, 9.824], [-8.246, -1.552, 9.824], [-1.929, 1.552, 9.824], [-8.246, 1.552, 9.824], [-1.929, -1.552, 9.824], [-10.705, -1.552, 9.824], [-4.388, 1.552, 9.824], [-10.705, 1.552, 9.824], [-4.388, -1.552, 9.824], [-6.319, -3.104, 11.052], [-0.001, 0.002, 11.052], [-6.319, -0.001, 11.052], [-6.319, 3.104, 11.048], [-3.149, 3.104, 11.74], [-3.162, 0.001, 11.734], [-9.48, 0.001, 11.734], [-3.177, -3.103, 11.74], [-6.323, -3.103, 12.976], [-0.006, 0.001, 12.967], [-6.323, 0.001, 12.967], [-6.323, 3.105, 12.944], [-9.494, -1.548, 12.969], [-3.177, 1.55, 12.969], [-9.471, 1.549, 12.969], [-3.154, -1.547, 12.968], [-5.097, 4.659, 12.975], [-5.097, 1.551, 12.975], [-5.1, -4.657, 13.027], [-5.1, -1.549, 13.026], [-7.547, -1.549, 13.026], [-7.547, -4.657, 13.027], [-7.55, 1.552, 12.975], [-7.55, 4.658, 12.975], [-3.221, 3.105, 14.164], [-3.168, 0.0, 14.235], [-9.485, 0.001, 14.234], [-9.431, 3.105, 14.162], [-10.762, 5.225, 15.91], [-8.229, 7.197, 15.915], [-12.654, 3.108, 15.746], [-8.179, 3.108, 15.878], [-6.334, 5.211, 15.681], [-10.76, 0.992, 15.911], [-12.652, 7.215, 15.682], [-10.809, 9.316, 15.871], [-14.545, 5.227, 15.914], [-12.655, 5.16, 17.893], [-10.515, 7.267, 17.816], [-8.487, 9.316, 17.76], [-10.507, 3.108, 17.759], [-8.48, 5.156, 17.818], [-6.338, 7.263, 17.894], [-8.479, 1.06, 17.819], [-6.336, 3.109, 17.85], [-4.197, 5.156, 17.816], [-10.553, 5.176, 19.809], [-8.447, 7.245, 19.809], [-12.658, 3.107, 19.809], [-8.447, 3.107, 19.809], [-6.341, 5.176, 19.809], [-10.553, 1.038, 19.809], [-12.658, 7.245, 19.809], [-10.553, 9.314, 19.809], [-14.764, 5.176, 19.809], [-12.658, 5.176, 21.859], [-10.553, 7.245, 21.859], [-8.447, 9.314, 21.859], [-10.553, 3.107, 21.859], [-8.447, 5.176, 21.859], [-6.341, 7.245, 21.859], [-8.447, 1.038, 21.859], [-6.341, 3.107, 21.859], [-4.236, 5.176, 21.859]]}, "notes_on_the_results": {"known_limit": "There is no Hubbard U, and no spin unless the metal is a magnet, so the oxide's metal ions at the cut face may be poorly described. "}, "run_times": ["search of a film's placings with PET-MAD (108 atoms): 51 s on 16 vCPUs (Intel Xeon).", "r²SCAN+rVV10 relaxation of a slab, 5 runs (36 to 108 atoms): 35 to 239 s each on 16 vCPUs (AMD EPYC)."]}